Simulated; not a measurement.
{"formula": "Sr2Fe(CN)2", "space_group": "Ibam", "property": "orbital make-up of the electronic states", "method": {"name": "r²SCAN, with Löwdin's projections of the states", "program": "our DFT code", "known_error": "In our tests on 61 crystals, our DFT code and VASP agreed within 0.05 eV on a centre and 1 point on a share nine times in ten, but another choice of orbitals often changes a share by 10 to 60% of itself, and typically moves a centre by 0.1 eV, or by 0.3 for an early metal's d and 0.7 for a metal's p."}, "notes": ["Our DFT code projects the states on free atoms' orbitals, made orthogonal by Löwdin's method, and our own script averages over energy, so counts and shares are approximate.", "A shell's centre is the mean energy of the middle 80% of its filled states, over all its element's atoms, and its marks are the means around their 10% and 90% points. Its count includes its share of the bonds, so a formally empty shell has one too.", "What a shell has below the lowest energy that is counted, as in the 2s bands of N, O and F, is left out, so its count can be short.", "Energies are from the valence-band top, and states are counted down to −12 eV. A shell may have gaps between its marks, so its centre is a mean and needn't be a level. Weight in a distant band can pull a mark far out, and the centre too.", "The shares of the highest filled and the lowest empty state are means over any states that are degenerate with them. Those within 0.3 eV can differ, since a flatter band nearby can outweigh that state.", "The rest of the states lies in shells that aren't named, such as most elements' outer s, or in no orbital, as between the atoms. Most metals' empty p shells aren't projected on, so their neighbours' counts and shares take in part of that weight.", "The empty d shell of Sr is projected on for the shares, and not for the counts.", "The d shell of Sr is wide enough to take in part of the neighbours' states, so its weight in the filled states can be too high.", "The remaining notes are on the crystal's structure and ground state.", "r²SCAN puts the magnetic metals Cr, Fe and Co too low in energy beside many of their compounds, so this crystal's energy above the hull may be too high."], "values": {"filled_shells": {"Fe 3d": {"electrons_per_atom": 6.9, "centre_eV": -1.72, "lower_mark_eV": -5.8, "upper_mark_eV": -0.6}, "C 2p": {"electrons_per_atom": 2.9, "centre_eV": -5.22, "lower_mark_eV": -8.0, "upper_mark_eV": -1.6}, "N 2p": {"electrons_per_atom": 4.2, "centre_eV": -4.48, "lower_mark_eV": -7.2, "upper_mark_eV": -1.0}}, "shares_within_0.3_eV_of_the_valence_band_top_percent": {"N 2p": 31, "C 2p": 28, "Sr 4d": 19, "Fe 3d": 17, "the rest": 6}, "shares_within_0.3_eV_of_the_conduction_band_bottom_percent": {"Fe 3d": 47, "Sr 4d": 26, "C 2p": 11, "N 2p": 7, "the rest": 9}, "shares_of_the_highest_filled_state_percent": {"N 2p": 36, "C 2p": 35, "Sr 4d": 22, "Fe 3d": 3, "the rest": 5}, "shares_of_the_lowest_empty_state_percent": {"Fe 3d": 42, "Sr 4d": 32, "C 2p": 13, "N 2p": 9, "the rest": 5}}, "structure": {"cell": {"a": 7.563, "b": 10.379, "c": 5.093}, "sites": [["Sr", "8j", 0.1563, 0.35, 0], ["Fe", "4a", 0, 0, 0.25], ["C", "8j", 0.1577, 0.0717, 0], ["N", "8j", 0.1831, 0.6203, 0]], "relaxed_in": "r²SCAN", "starting_structure": "a calculated one, made by putting other elements into a structure from the Materials Project or the Crystallography Open Database and relaxing it with the learned potential PET-OMat"}, "ground_state": {"method": "r²SCAN", "program": "our DFT code", "energy_above_hull_meV_per_atom": 8, "magnetic_order": "none"}, "notes_on_the_results": {"notes": ["The remaining notes are on the crystal's structure and ground state.", "At its size, the gap in r²SCAN is typically 20 to 40% too narrow, by our tests, and can be under half the real one."]}, "run_times": {"this_property": ["Our DFT code, r²SCAN single point with density of states, 2 runs (14 atoms, 7×7×7 k-mesh, 13×13×13 k-mesh for the density of states): 24 to 34 s each on 16 vCPUs (AMD EPYC).", "Of these, the runs added for the analysis of the shells (methods run: r²SCAN) used 6.4 vCPU-minutes.", "Of these, the runs added for the analysis of the band edges (methods run: r²SCAN) used 9.1 vCPU-minutes.", "A calculation may also rest on runs that weren't added for it."]}}